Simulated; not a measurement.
{"formula": "LaY2Bi2", "space_group": "P4/mbm", "property": "orbital make-up of the electronic states", "method": {"name": "r²SCAN+rVV10, with Löwdin's projections of the states", "program": "our DFT code", "known_error": "In our tests on 61 crystals, our DFT code and VASP agreed within 0.05 eV on a centre and 1 point on a share nine times in ten, but another choice of orbitals often changes a share by 10 to 60% of itself, and typically moves a centre by 0.1 eV, or by 0.3 for an early metal's d and 0.7 for a metal's p."}, "notes": ["Our DFT code projects the states on free atoms' orbitals, made orthogonal by Löwdin's method, and our own script averages over energy, so counts and shares are approximate.", "A shell's centre is the mean energy of the middle 80% of its filled states, over all its element's atoms, and its marks are the means around their 10% and 90% points. Its count includes its share of the bonds, so a formally empty shell has one too.", "Energies are from the Fermi level, and states are counted down to −12 eV, or −17 for La 5d, Y 4d, Bi 6s and Bi 6p. A shell may have gaps between its marks, so its centre is a mean and needn't be a level. Weight in a distant band can pull a mark far out, and the centre too.", "Densities of states are of both spins, and are converged to about 5%, except beside narrow peaks and in dips. Those at the Fermi level are averaged over about 0.1 eV, so beside a steep edge they take in its tail.", "The rest of the states lies in shells that aren't named, such as most elements' outer s, or in no orbital, as between the atoms. Most metals' empty p shells aren't projected on, so their neighbours' counts and shares take in part of that weight.", "The d shells of La and Y are wide enough to take in part of the neighbours' states, so their weight in the filled states and at the Fermi level can be too high.", "The f shell of La is empty in the free atom, so its count is mixed in from other states, and its weight in the filled states and at the Fermi level depends much on the projection.", "These states are calculated without spin–orbit coupling, which would split Bi 6p.", "The remaining notes are on the crystal's structure and ground state.", "r²SCAN+rVV10 can give a metal moments that are too large, or that the real one lacks, and can choose the wrong order."], "caution": "The crystal's structure or ground state is in some doubt; see the notes after the results.", "structure": {"cell": {"a": 8.634, "c": 4.144}, "sites": [["La", "2a", 0, 0, 0], ["Y", "4h", 0.1501, 0.6501, 0.5], ["Bi", "4g", 0.3518, 0.8518, 0]], "relaxed_in": "r²SCAN+rVV10", "starting_structure": "a calculated one from the Alexandria database"}, "values": {"filled_shells": {"La 5d": {"electrons_per_atom": 2.4, "centre_eV": -1.68, "lower_mark_eV": -5.6, "upper_mark_eV": -0.3}, "La 4f": {"electrons_per_atom": 0.1, "centre_eV": -1.5, "lower_mark_eV": -3.9, "upper_mark_eV": -0.2}, "Y 4d": {"electrons_per_atom": 2.0, "centre_eV": -2.07, "lower_mark_eV": null, "upper_mark_eV": -0.4}, "Bi 6s": {"electrons_per_atom": 1.6, "centre_eV": -11.23, "lower_mark_eV": -11.7, "upper_mark_eV": -10.0}, "Bi 6p": {"electrons_per_atom": 3.7, "centre_eV": -2.84, "lower_mark_eV": -4.3, "upper_mark_eV": -1.4}}, "states_at_the_fermi_level_per_eV_per_atom": 0.38, "mean_states_per_eV_per_atom_in_ranges_from_the_fermi_level": {"−1.5 to 0 eV": 0.51, "−0.3 to 0 eV": 0.33, "0 to 0.3 eV": 0.67, "0 to 1.5 eV": 0.89}, "shares_at_the_fermi_level_percent": {"Y 4d": 51, "La 5d": 33, "Bi 6p": 6, "La 4f": 3, "the rest": 8}, "states_at_the_fermi_level_per_eV_per_atom_of_its_element": {"La 5d": 0.62, "La 4f": 0.049, "Y 4d": 0.48, "Bi 6s": 0.004, "Bi 6p": 0.052}}, "ground_state": {"method": "r²SCAN+rVV10", "program": "our DFT code", "energy_above_hull_meV_per_atom": 79, "magnetic_order": "antiferromagnetic", "kind_of_order_is_decided_in_this_method": false}, "notes_on_the_results": {"notes": ["Part of Y 4d lies far down, among the s bands, which pull its lower mark down to −6.8 eV, so that isn't given as a value.", "Within 1.5 eV of the Fermi level the density of states, per eV and atom and averaged over about 0.1 eV, is highest (1.47) at the upper end of that range. Within 1.5 eV of the Fermi level it is lowest (0.32) at −1.20 eV.", "The remaining notes are on the crystal's structure and ground state.", "The magnetic order is undecided, since the lowest states are too close to rank with confidence."]}, "run_times": {"this_property": ["Our DFT code, r²SCAN+rVV10 single point with density of states (20 atoms, 128 k-points, 14×14×14 k-mesh for the density of states, spin-polarised): 11 min on 16 vCPUs (Intel Xeon)."]}}